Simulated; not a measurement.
{"formula": "CsGdZnTe3", "space_group": "Cmcm", "property": "relaxed structure and ground state", "method": {"name": "r²SCAN", "program": "dft", "spin_orbit_shift_from": {"band gap": "r²SCAN+SOC", "formation energy": "r²SCAN+SOC"}, "in_general": "The crystal is relaxed with density functional theory in a plane-wave PAW code, using r²SCAN, a meta-GGA functional, with spin. DFT starts from a learned potential's guess (PET-MAD or PET-OMat) where that lies near the starting structure, and from the starting structure too where the guess goes far. A few collinear magnetic orders are tried wherever a moment survives, and the relaxation keeps the starting symmetry unless such an order lowers it. All this is at 0 K, for perfectly ordered crystals, without zero-point energy, spin–orbit coupling, a Hubbard U or long-range dispersion forces.", "caveats": ["The edges weren't searched for, so the gap with spin–orbit coupling may be narrower."]}, "values": {"volume_Å3_per_atom": 37.4, "density_g_per_cm3": 5.46, "formation_energy_eV_per_atom": -1.308, "cohesive_energy_eV_per_atom": 3.47, "band_gap_eV": 1.86, "least_direct_gap_eV": 1.86, "formation_energy_with_spin_orbit_eV_per_atom": -1.301, "band_gap_with_spin_orbit_eV": 1.52, "magnetic_order": "antiferromagnetic", "net_spin_moment_μB_per_formula_unit": 0.0, "largest_atomic_spin_moment_μB": 7.02}, "structure": {"cell": {"a": 4.449, "b": 17.086, "c": 11.807}, "sites": [["Cs", "4c", 0, 0.2552, 0.25], ["Gd", "4a", 0, 0, 0], ["Zn", "4c", 0, 0.5379, 0.25], ["Te", "4c", 0, 0.942, 0.25], ["Te", "8f", 0, 0.3795, 0.5611]], "relaxed_in": "r²SCAN", "starting_structure": "a measured one from the Crystallography Open Database", "before_relaxation": {"space_group": "Cmcm", "cell": {"a": 4.416, "b": 16.715, "c": 11.699}, "sites": [["Cs", "4c", 0, 0.2562, 0.25], ["Gd", "4a", 0, 0, 0], ["Zn", "4c", 0, 0.54, 0.25], ["Te", "4c", 0, 0.9411, 0.25], ["Te", "8f", 0, 0.3762, 0.5584]]}}, "measured": ["Measured at 153 K: a = 4.416 Å, b = 16.715 Å and c = 11.699 Å (Yao et al., Inorganic Chemistry, 2004; COD 4312032). The relaxed volume is 3.9% larger. In the measured cell, the relaxed fractional coordinates put every atom within 0.07 Å of its measured place."], "notes_on_the_results": {"notes": ["Relaxed CsGdZnTe₃: space group Cmcm, 12 atoms in the primitive cell, 37.40 Å³ per atom, 5.46 g/cm³", "Neighbours: Cs has 8 Te (2 at 3.89, 4 at 3.90 and 2 at 4.24 Å). Gd has 6 Te (2 at 3.11 and 4 at 3.12 Å) [GdTe₆ octahedron]. Zn has 4 Te (2 at 2.64 and 2 at 2.76 Å) [ZnTe₄ tetrahedron, angles 107 to 115°]. Te1 has 2 Zn at 2.76 Å (107° apart), 2 Gd at 3.11 Å and 2 Cs at 3.89 Å. Te2 has 1 Zn at 2.64 Å, 2 Gd at 3.12 Å and 3 Cs (2 at 3.90 and 1 at 4.24 Å). The shortest Gd–Zn distance is 3.75 Å.", "Formation energy: −1.308 eV per atom, from bcc Cs (space group Im-3m), ferromagnetic hcp Gd (space group P6_3/mmc), hcp Zn (space group P6_3/mmc) and trigonal Te (space group P3_121).", "Magnetism: antiferromagnetic, with no net moment. Spins are opposed in all of the Gd–Gd pairs at 4.45 Å and in all at 5.90 Å. The spins form alternating (112) layers, 3.5 Å apart. The pairs that Te bridges at over 140° are Gd–Te–Gd at 5.90 Å (143°), all opposed. The moments within atomic spheres, whose radii are about 0.4 of each atom's shortest bond and so grow with it, are Gd ±7.02 μB.", "This is the lowest state found from nine collinear starts. On the structure relaxed from parallel spins, rougher runs with fewer k-points give the states these energies in meV per Gd, by the share of Gd–Gd pairs that are opposed: this order (all at 4.45 Å, all at 5.90 Å and half at 8.83 Å), −2.7; all at 4.45 Å, half at 5.90 Å and half at 8.83 Å, −1.6; none at 4.45 Å, all at 5.90 Å and none at 8.83 Å, −1.6; none at 4.45 Å, all at 5.90 Å and all at 8.83 Å, −1.6; parallel, 0. With the full k-points, and relaxed only where that promised a gain, this state lies 2.1 meV per Gd below parallel spins. Relaxing this order promised next to no gain, so its structure is the one to which the parallel start relaxed. The list leaves out further states, from −0.8 up.", "Band gap (r²SCAN): 1.86 eV, direct. That is in the zone of the magnetic cell, which is twice as large as the crystal's primitive cell and folds its bands.", "Band gap in r²SCAN, with spin–orbit coupling: 1.52 eV, against 1.86 eV without it. The edges weren't searched for, so the gap with it may be narrower.", "Spin moments in μB with the coupling (and without it, on the same k-mesh), given without their signs, and started from the ground state's own along c: Gd 6.99 (7.02). Orbital moments aren't counted.", "In r²SCAN the coupling raises the formation energy by 0.007 eV per atom, to −1.301."]}, "run_times": {"this_calculation": ["r²SCAN single point, 12 runs (spin-polarised): from 23 s (12 atoms, 20 k-points, light settings) to 78 s (24 atoms, 12 k-points, light settings) on 4 vCPUs (Intel Xeon), summing to 8.1 min.", "r²SCAN single point, 2 runs (24 atoms, 12 k-points, spin-polarised, light settings): 7 to 11 s each on 16 vCPUs.", "r²SCAN relaxation, 4 runs (spin-polarised): from 14 s (12 atoms, 120 k-points, 2 steps) to 44 s (24 atoms, 72 k-points, 2 steps) on 16 vCPUs, summing to 1.8 min.", "r²SCAN single point with band energies, 2 runs (24 atoms, 72 k-points, spin-polarised): 50 s (bands at 34 k-points) and 63 s (bands at 54 k-points) on 16 vCPUs (AMD EPYC).", "r²SCAN+SOC single point with band energies (24 atoms, 8 k-points, bands at 9 k-points): 11 min on 16 vCPUs (Intel Xeon).", "Together these used 4.4 vCPU-hours."]}}